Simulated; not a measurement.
{"material": "I4/mcm Hf₂Si(211) on Cmcm YGe₃(001)", "family": "joints between two conductors", "design": {"substrate": "YGe3", "film": "Hf2Si", "fit": 1}, "method": "One abrupt interface between two stoichiometric slabs in vacuum, at 0 K, with the film strained to the substrate. Each crystal was relaxed beforehand in r²SCAN+rVV10 in VASP. The learned potential PET-MAD ranked its faces and endings, and with D3 chose the arrangement, and but for a ferromagnet set the film's thinning and inner displacements and each slab's far face, which DFT holds as they are. r²SCAN+rVV10 in our DFT code (PAW, 480 eV, dipole correction) relaxed up to 6 Å on each side of the interface, and the same atoms of each slab alone, for up to three pairs of endings. The values are those of the pair with the highest work of separation less what its two cuts cost in the potential.", "check_against_measurements": {"summary": "The works were compared with published values for 30 pairs. The 6 pairs of solid elements, whose values rest on estimated surface energies, were 0.27 J/m² off (root mean square), but the 24 of a metal on a carbide, nitride or boride, mostly measured as liquid drops and then raised by 28% (the median by which the solid metals' calculated surface energies exceed their liquids' measured surface tensions), were 1.3 J/m² too high on average, and their differences hardly beat predicting none (1.15 against 1.26 J/m²). The work functions of 41 faces, nearly all of elements, were 0.31 eV off, and 0.11 eV too low on average. Works between other compounds, and the distance, are unchecked. About a fifth of the library was added after this comparison: most of its magnets, ordered alloys and semimetals, every crystal of over 24 atoms, and those with Pr, Nd or a noble gas.", "properties": {"work of separation": {"bar": "missed, with an error in a change of 1.18 J/m², against a bar of 0.45 and 1.44 for predicting no change", "least_change_taken_as_resolved": "1.45 J/m²"}, "contact potential": {"bar": "missed, with an error in a change of 0.41 eV, against a bar of 0.30 and 0.82 for predicting no change", "least_change_taken_as_resolved": "0.45 eV"}}}, "warnings": ["Nothing tests whether the two crystals would react, or whether this interface could be grown. Other faces, endings or oxygen contents can give very different values."], "substrate": {"formula": "YGe3", "space_group": "Cmcm", "lattice_lengths_A": [3.998, 21.045, 3.886], "face": "(001)", "cells_in_the_ending": 1, "outer_planes_before_relaxing": "YGe₃, YGe₃ at 1.9 Å", "bare_work_function_eV": 4.1}, "film": {"formula": "Hf2Si", "space_group": "I4/mcm", "lattice_lengths_A": [6.538, 6.538, 5.157], "face": "(211)", "cells_in_the_ending": 1, "outer_planes_before_relaxing": "HfSi, Hf₂ at 0.6 Å, HfSi at 1.2 Å, HfSi at 2.7 Å", "bare_work_function_eV": 4.21}, "fit": "2 cells of Hf₂Si(211) on 2 of YGe₃(001), with [01-1] along [100], in 84.1 Å² and 108 atoms; the film is strained by +1.2% and −4.0% in the plane and +0.9% along its normal", "values": {"work_of_separation_J_per_m2": 2.72, "shortest_distance_across_A": 2.35, "contact_potential_eV": 0.12}, "standard_errors": {}, "definitions": {"work_of_separation_J_per_m2": "The energy to part the interface into two relaxed slabs, with the film still strained.", "shortest_distance_across_A": "The shortest distance between an atom of the substrate and one of the film.", "contact_potential_eV": "The film's work function less the substrate's, on the bare faces that join."}, "search": ["the learned potential PET-MAD, with D3's dispersion, relaxed 32 placings, and has a work of separation of 2.99 J/m² for this one", "YGe₃ ends, before relaxing and in one cell of its face, in YGe₃, YGe₃ at 1.9 Å", "Hf₂Si ends, before relaxing and in one cell of its face, in HfSi, Hf₂ at 0.6 Å, HfSi at 1.2 Å, HfSi at 2.7 Å"], "other_endings": [], "bonding": "shortest distance across 2.35 Å (Si–Ge, the film's atom first); contacts within 1.17 times their covalent radii and 0.7 Å of both atoms' shortest: Si–Ge 2.4 per nm² at 2.35–2.50 Å, Hf–Ge 17.8 per nm² at 2.68–3.18 Å, Si–Y 2.4 per nm² at 2.94–3.12 Å, Hf–Y 3.6 per nm² at 3.09–3.36 Å", "structure": {"cell_A": [[-7.997, 0.0, 0.0], [1.999, -10.523, 0.0], [0.0, 0.0, 38.4]], "symbols": "Y Ge Ge Ge Y Ge Ge Ge Y Ge Ge Ge Y Ge Ge Ge Y Ge Ge Ge Y Ge Ge Ge Y Ge Ge Ge Y Ge Ge Ge Y Ge Ge Ge Y Ge Ge Ge Y Ge Ge Ge Y Ge Ge Ge Si Hf Hf Hf Hf Si Si Hf Hf Hf Hf Si Si Hf Hf Hf Hf Si Si Hf Hf Hf Hf Si Si Hf Hf Hf Hf Si Si Hf Hf Hf Hf Si Si Hf Hf Hf Hf Si Si Hf Hf Hf Hf Si Si Hf Hf Hf Hf Si Si Hf Hf Hf Hf Si", "substrate_atoms": 48, "positions_from_the_learned_potential_A": [[0.0, -1.66, 7.8], [-0.0, -9.98, 7.62], [-5.99, -3.86, 7.9], [-5.99, -6.26, 8.04], [-6.0, -8.76, 9.63], [-5.99, -0.71, 9.75], [-0.0, -6.53, 9.78], [0.01, -4.05, 9.62], [0.0, -1.76, 11.7], [-0.0, -9.73, 11.71], [-6.0, -4.0, 11.85], [-5.99, -6.47, 11.76], [-6.04, -8.77, 13.63], [-5.99, -0.88, 13.64], [-0.08, -6.53, 13.63], [0.07, -4.04, 13.66], [-0.03, -1.74, 15.75], [-0.11, -9.78, 15.58], [-6.04, -3.93, 15.54], [-5.95, -6.38, 15.59], [-6.08, -8.78, 17.25], [-5.82, -0.83, 17.54], [-0.15, -6.5, 17.65], [0.3, -4.03, 17.65], [-3.99, -1.66, 7.8], [-4.0, -9.98, 7.62], [-1.99, -3.86, 7.9], [-2.0, -6.26, 8.04], [-2.0, -8.76, 9.63], [-2.0, -0.71, 9.75], [-4.0, -6.53, 9.78], [-3.99, -4.05, 9.62], [-4.0, -1.76, 11.7], [-4.0, -9.73, 11.71], [-2.0, -4.0, 11.85], [-1.99, -6.47, 11.76], [-2.03, -8.77, 13.63], [-1.99, -0.83, 13.65], [-4.06, -6.52, 13.68], [-3.93, -4.05, 13.63], [-3.9, -1.78, 15.68], [-4.05, -9.84, 15.53], [-1.93, -3.97, 15.5], [-1.9, -6.42, 15.61], [-2.3, -8.68, 17.41], [-2.02, -0.35, 17.9], [-4.24, -6.42, 17.5], [-3.62, -3.88, 17.75], [-5.73, -1.04, 30.78], [-1.69, -3.1, 30.42], [-0.24, -0.17, 30.12], [-4.74, -3.63, 30.05], [-3.28, -0.74, 29.68], [-7.2, -2.66, 29.54], [0.25, -9.53, 28.17], [-5.76, -0.94, 27.94], [-3.24, -3.32, 27.62], [-0.78, -1.55, 27.5], [-6.28, -3.89, 27.17], [-3.26, -0.59, 26.9], [-4.78, -2.17, 25.62], [0.23, -9.38, 25.39], [-7.27, -1.22, 25.05], [-2.81, -9.97, 24.92], [-2.31, -1.81, 24.58], [-6.29, -3.77, 24.35], [-0.81, -0.09, 23.08], [-4.81, -2.04, 22.83], [-1.29, -9.65, 22.49], [0.15, -2.62, 22.31], [-4.31, -10.25, 22.04], [-2.36, -1.67, 21.77], [-3.94, -3.23, 20.46], [1.22, -10.51, 20.35], [-6.44, -2.3, 19.76], [-3.91, -0.55, 19.79], [-1.52, -2.82, 19.37], [-4.39, -9.96, 19.35], [-4.73, -6.3, 30.78], [-0.69, -8.37, 30.42], [0.76, -5.43, 30.12], [-3.74, -8.89, 30.05], [-2.28, -6.0, 29.68], [-6.2, -7.92, 29.54], [-0.75, -4.27, 28.17], [-4.76, -6.2, 27.94], [-2.24, -8.58, 27.62], [0.22, -6.82, 27.5], [-5.28, -9.15, 27.17], [-2.26, -5.85, 26.9], [-3.78, -7.43, 25.62], [-0.77, -4.12, 25.39], [-6.27, -6.48, 25.05], [-3.81, -4.71, 24.92], [-1.31, -7.07, 24.58], [-5.29, -9.03, 24.35], [0.18, -5.33, 23.05], [-3.79, -7.29, 22.83], [-2.32, -4.37, 22.44], [1.16, -7.88, 22.4], [-5.33, -4.97, 21.99], [-1.32, -6.91, 21.81], [-2.81, -8.52, 20.47], [0.15, -5.2, 20.27], [-5.3, -7.48, 19.99], [-2.77, -5.77, 19.74], [-0.29, -8.21, 19.69], [-5.41, -4.86, 19.25]], "relaxed_positions_A": [[0.0, -1.66, 7.8], [-0.0, -9.98, 7.62], [-5.99, -3.86, 7.9], [-5.99, -6.26, 8.04], [-6.0, -8.76, 9.63], [-5.99, -0.71, 9.75], [-0.0, -6.53, 9.78], [0.01, -4.05, 9.62], [0.0, -1.76, 11.7], [-0.0, -9.73, 11.71], [-6.0, -4.0, 11.85], [-5.99, -6.47, 11.76], [-6.04, -8.76, 13.62], [-5.99, -0.89, 13.64], [-0.08, -6.5, 13.6], [0.05, -4.04, 13.67], [-0.03, -1.76, 15.76], [-0.1, -9.78, 15.58], [-6.06, -3.94, 15.62], [-6.01, -6.39, 15.65], [-6.03, -8.81, 17.25], [-5.84, -0.82, 17.56], [-0.03, -6.55, 17.64], [0.27, -4.05, 17.69], [-3.99, -1.66, 7.8], [-4.0, -9.98, 7.62], [-1.99, -3.86, 7.9], [-2.0, -6.26, 8.04], [-2.0, -8.76, 9.63], [-2.0, -0.71, 9.75], [-4.0, -6.53, 9.78], [-3.99, -4.05, 9.62], [-4.0, -1.76, 11.7], [-4.0, -9.73, 11.71], [-2.0, -4.0, 11.85], [-1.99, -6.47, 11.76], [-2.01, -8.75, 13.62], [-1.99, -0.84, 13.65], [-4.04, -6.52, 13.65], [-3.98, -4.06, 13.64], [-3.91, -1.77, 15.67], [-4.02, -9.84, 15.52], [-1.92, -3.97, 15.48], [-1.84, -6.43, 15.64], [-2.29, -8.69, 17.43], [-2.05, -0.34, 17.91], [-4.16, -6.41, 17.43], [-3.66, -3.81, 17.81], [-5.7, -1.04, 30.81], [-1.66, -3.11, 30.45], [-0.21, -0.17, 30.15], [-4.71, -3.64, 30.08], [-3.24, -0.75, 29.71], [-7.17, -2.67, 29.57], [0.28, -9.54, 28.19], [-5.72, -0.95, 27.97], [-3.21, -3.32, 27.65], [-0.74, -1.56, 27.53], [-6.24, -3.89, 27.2], [-3.23, -0.6, 26.93], [-4.75, -2.17, 25.65], [0.26, -9.38, 25.41], [-7.23, -1.23, 25.08], [-2.77, -9.98, 24.94], [-2.27, -1.82, 24.61], [-6.26, -3.77, 24.37], [-0.78, -0.09, 23.1], [-4.79, -2.03, 22.88], [-1.26, -9.66, 22.51], [0.18, -2.62, 22.34], [-4.3, -10.25, 22.07], [-2.33, -1.68, 21.82], [-3.9, -3.24, 20.54], [1.22, -10.53, 20.37], [-6.4, -2.32, 19.8], [-3.89, -0.58, 19.84], [-1.5, -2.83, 19.43], [-4.36, -9.96, 19.38], [-4.7, -6.3, 30.81], [-0.66, -8.37, 30.45], [0.79, -5.43, 30.15], [-3.71, -8.9, 30.08], [-2.24, -6.01, 29.71], [-6.17, -7.93, 29.57], [-0.72, -4.28, 28.19], [-4.72, -6.21, 27.97], [-2.21, -8.58, 27.65], [0.26, -6.82, 27.53], [-5.24, -9.16, 27.2], [-2.23, -5.86, 26.93], [-3.75, -7.43, 25.65], [-0.74, -4.12, 25.41], [-6.23, -6.49, 25.08], [-3.77, -4.72, 24.94], [-1.27, -7.08, 24.61], [-5.26, -9.03, 24.37], [0.21, -5.34, 23.08], [-3.77, -7.3, 22.85], [-2.28, -4.38, 22.46], [1.19, -7.9, 22.4], [-5.31, -4.98, 22.04], [-1.3, -6.91, 21.83], [-2.78, -8.52, 20.5], [0.18, -5.23, 20.27], [-5.27, -7.49, 19.97], [-2.76, -5.76, 19.76], [-0.26, -8.24, 19.71], [-5.37, -4.86, 19.3]], "largest_force_eV_per_A": 0.02}, "run_times": ["structure search with the learned potential PET-MAD and D3 (108 atoms): 144 s on 16 vCPUs (AMD EPYC).", "r²SCAN+rVV10 relaxation of a slab in our DFT code, 3 runs (48 to 108 atoms): 39 to 229 s each on 16 vCPUs (AMD EPYC).", "r²SCAN+rVV10 single point of a slab in our DFT code, 3 runs (48 to 108 atoms): 48 to 306 s each on 16 vCPUs (AMD EPYC)."]}